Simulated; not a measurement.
{"formula": "Sr6Au2S", "space_group": "Pnnm", "property": "plasma frequency and Fermi velocity", "method": {"name": "r²SCAN", "program": "The DFT code and BoltzTraP2 26.3.1", "known_error": "In our tests on 28 metals, its plasma frequencies missed the measured ones by 13% in the median and were mostly too high, most of all in the magnets Fe and FeSn, at 1.7 and 2.6 times the measured."}, "notes": ["BoltzTraP2 interpolated the bands from 2639 irreducible k-points. The sums over the Fermi surface are at 300 K, without spin–orbit coupling. The plasma frequency is Drude's, unscreened. All electrons are taken to have one mean free path λ, which isn't calculated. Correlations that make electrons heavier are left out."], "structure": {"cell": {"a": 7.217, "b": 7.69, "c": 13.117}, "sites": [["Sr", "4g", 0.2339, 0.1707, 0], ["Sr", "8h", 0.2398, 0.6644, 0.1614], ["Au", "4e", 0, 0, 0.1763], ["S", "2c", 0, 0.5, 0]], "relaxed_in": "r²SCAN", "starting_structure": "a calculated one from the Alexandria database"}, "values": {"plasma_frequency_eV": 1.78, "rms_fermi_velocity_1e5_m_per_s": 3.05, "resistivity_times_mean_free_path_1e-16_ohm_m2": 50.6, "lowest_plasma_frequency_eV": 1.67, "highest_plasma_frequency_eV": 1.93, "resistivity_times_mean_free_path_along_best_axis_1e-16_ohm_m2": 45.3, "resistivity_times_mean_free_path_along_worst_axis_1e-16_ohm_m2": 54.1}, "ground_state": {"method": "r²SCAN", "program": "dft", "energy_above_hull_meV_per_atom": 68, "magnetic_order": "none"}, "notes_on_the_results": {"notes": ["The plasma frequency is 1.93 eV along a, 1.74 along b and 1.67 along c, with a root mean square of 1.78. On their own k-mesh, these sums have 0.53 states per eV and atom at the Fermi level.", "The resistivity times λ is 45.3 × 10⁻¹⁶ Ω m² along a, 53.6 along c and 54.1 along b, with a harmonic mean of 50.6."]}, "run_times": {"this_property": ["r²SCAN single point with band energies, 13 runs (18 atoms, 64 k-points): from 36 s (bands at 64 k-points) to 3.8 min (bands at 945 k-points) on 16 vCPUs, summing to 23 min.", "BoltzTraP2, band interpolation and Boltzmann transport, 6 runs (18 atoms, 10 bands): from 2 s (28 irreducible k-points) to 39 s (2,639 irreducible k-points) on 4 vCPUs (AMD EPYC), summing to 54 s.", "Together these used 6.2 vCPU-hours."]}}